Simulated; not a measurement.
{"formula": "Ag3MoBr8", "space_group": "C222", "property": "band gap", "method": {"name": "HSE06, without phonons or spin–orbit coupling", "program": "dft", "known_error": "In our tests HSE06 left no gap in two magnets that are measured to have one of about 1 eV or more."}, "notes": ["The calculation keeps the crystal's symmetry, so it could miss a gap that needs orbitals or charges to order, or atoms to pair.", "Spin–orbit coupling, which is left out, can open a gap in a partly filled 4d or 5d shell.", "An atomic sphere holds only a third to three quarters of a 4d or 5d ion's spin.", "The remaining notes are on the crystal's structure and ground state.", "r²SCAN+U+rVV10 can choose the wrong magnetic order, or give one to a crystal that really has none."], "caution": "Some of these results are doubtful; see the notes after them.", "structure": {"cell": {"a": 7.571, "b": 11.091, "c": 7.897}, "sites": [["Ag", "2a", 0, 0, 0], ["Ag", "4k", 0.25, 0.25, 0.7529], ["Mo", "2d", 0, 0, 0.5], ["Br", "4g", 0, 0.2345, 0], ["Br", "4h", 0, 0.2363, 0.5], ["Br", "8l", 0.2479, -0.0016, 0.7306]], "relaxed_in": "r²SCAN+U+rVV10 (U = 2.7 eV on Mo)", "starting_structure": "a calculated one from the Alexandria database"}, "values": {"band_gap_eV": 0.0, "sizes_of_the_largest_moments_within_atomic_spheres_μB": {"Mo": 2.09, "Ag": 0.27, "Br": 0.2}}, "ground_state": {"method": "r²SCAN+U+rVV10", "program": "dft", "energy_above_hull_meV_per_atom": 22, "band_gap_eV": 0.0, "magnetic_order": "ferrimagnetic"}, "notes_on_the_results": {"notes": ["It isn't counted as a half-metal in HSE06: the minority spin has a gap of 2.58 eV, but the Fermi level lies at or beyond its lower edge.", "HSE06's run for the gap ends with other moments than the ground state's: the net moment per formula unit goes from 1.48 to 1.17 μB.", "The remaining notes are on the crystal's structure and ground state.", "The crystal comes out as a metal with its U, which suits insulators: a U favours moments, and an order of charges or orbitals that would open a gap can be missed."]}, "run_times": {"this_property": ["HSE06 single point with band energies (12 atoms, 48 k-points, bands at 8 k-points, spin-polarised): 2.3 min on 16 vCPUs (Intel Xeon).", "HSE06 single point with band energies (12 atoms, 48 k-points, bands at 8 k-points, spin-polarised): 33 s on 32 vCPUs (AMD EPYC).", "PBEsol+U single point, 6 runs (12 atoms, 8 k-points, spin-polarised): 7 to 14 s each on 4 vCPUs, summing to 50 s.", "PBEsol+U search for the lowest filling of the orbitals (12 atoms, 8 k-points, spin-polarised, light settings): 7 s on 4 vCPUs (AMD EPYC).", "Together these used 59 vCPU-minutes."]}}